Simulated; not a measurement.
{"formula": "SrY2PdO5", "space_group": "P4/mbm", "property": "band gap under pressure", "method": {"name": "r²SCAN, from cells of slightly less and more volume with the shape and atoms relaxed, at 0 K", "program": "dft", "known_error": "In our tests of r²SCAN on nine mostly stiff crystals without moments, the gap's dE/d ln V was on average 1.0 eV from the measured one and its dE/dP 7 meV per GPa, though a soft crystal's error per GPa can be many times that."}, "notes": ["The remaining notes are on the crystal's structure and ground state.", "In our tests on compounds of Rh, Ir, Pd, Pt or Au with oxygen or a halogen, the gap in r²SCAN was typically 30 to 50% narrower than HSE06's, which may itself be too wide."], "structure": {"cell": {"a": 6.458, "c": 5.795}, "sites": [["Sr", "2a", 0, 0, 0], ["Y", "4h", 0.173, 0.673, 0.5], ["Pd", "2d", 0, 0.5, 0], ["O", "2b", 0, 0, 0.5], ["O", "8k", 0.3556, 0.8556, 0.2542]], "relaxed_in": "r²SCAN", "starting_structure": "a calculated one from the Alexandria database"}, "values": {"gap_slope_with_pressure_meV_per_GPa": 19.0, "gap_slope_with_log_volume_eV": -2.72, "least_direct_gap_slope_with_log_volume_eV": -3.04, "hydrostatic_bulk_modulus_GPa": 144}, "ground_state": {"method": "r²SCAN", "program": "dft", "energy_above_hull_meV_per_atom": 56, "band_gap_eV": 2.64, "magnetic_order": "none"}, "notes_on_the_results": {"notes": ["With 2% less and more volume (steps of 0.02 in ln V), and the shape and atoms relaxed, the pressure changes by +2.99 and −2.76 GPa, which is a bulk modulus of 144 GPa. Each 1% of volume changes a by 0.36% and c by 0.28%.", "The r²SCAN gap changes by +54 meV when squeezed and by −55 meV when stretched, so dE/d ln V is −2.72 eV and dE/dP is 19.0 meV per GPa.", "The least direct gap changes by +60 meV when squeezed and by −61 meV when stretched, so its dE/d ln V is −3.04 eV and its dE/dP is 21.2 meV per GPa."]}, "run_times": {"this_property": ["r²SCAN relaxation in a fixed cell, 5 runs (18 atoms, 160 k-points): from 7 s (2 steps) to 14 s (4 steps) on 16 vCPUs (AMD EPYC), summing to 52 s.", "r²SCAN single point with band energies, 3 runs (18 atoms, 36 k-points, bands at 54 k-points): 8 s each on 16 vCPUs (AMD EPYC), summing to 24 s.", "Together these used 20 vCPU-minutes."]}}